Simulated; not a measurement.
{"formula": "BeS", "space_group": "F-43m", "property": "relaxed structure and ground state", "method": {"name": "r²SCAN", "program": "ABINIT 10.8.3", "in_general": "The crystal is relaxed with density functional theory in ABINIT, a plane-wave PAW code, using r²SCAN, a meta-GGA functional, with spin. DFT starts from a learned potential's guess (PET-MAD or PET-OMat) where that lies near the starting structure, and from the starting structure too where the guess goes far. A few collinear magnetic orders are tried wherever a moment survives, and the relaxation keeps the starting symmetry unless such an order lowers it. All this is at 0 K, for perfectly ordered crystals, without zero-point energy, spin–orbit coupling, a Hubbard U or long-range dispersion forces. ABINIT's PAW files are the JTH set, which was made with PBE."}, "structure": {"cell": {"a": 4.872}, "sites": [["Be", "4a", 0, 0, 0], ["S", "4c", 0.25, 0.25, 0.25]], "relaxed_in": "r²SCAN", "starting_structure": "a measured one from the Crystallography Open Database", "before_relaxation": {"space_group": "F-43m", "cell": {"a": 4.85}, "sites": [["Be", "4a", 0, 0, 0], ["S", "4c", 0.25, 0.25, 0.25]]}}, "values": {"volume_Å3_per_atom": 14.45, "density_g_per_cm3": 2.36, "formation_energy_eV_per_atom": -1.23, "band_gap_eV": 3.6, "least_direct_gap_eV": 6.22, "magnetic_order": "none"}, "measured": ["Measured at an unlisted temperature: a = 4.850 Å (Wyckoff, Crystal Structures, volume 1, 1963; COD 9008836). That cell is probably in the old kX units, and so may be 0.2% too short. The relaxed volume is 1.4% larger."], "notes_on_the_results": {"notes": ["Relaxed BeS: space group F-43m, 2 atoms in the primitive cell, 14.45 Å³ per atom, 2.36 g/cm³", "Neighbours: Be has 4 S at 2.11 Å [BeS₄ tetrahedron]. S has 4 Be at 2.11 Å. The shortest Be–Be distance is 3.44 Å.", "Formation energy: −1.230 eV per atom, from hcp Be (space group P6_3/mmc) and orthorhombic S₈ (space group Fddd).", "Magnetism: no moments survive from a start with parallel spins.", "Band gap (r²SCAN): 3.60 eV, indirect, from Γ to X. The least direct gap is 6.22 eV, at a point near k = (0.1, 0.04, 0.01). Here k is in the reciprocal axes of the conventional cell."]}, "run_times": {"this_calculation": ["ABINIT, r²SCAN single point, 2 runs (2 atoms): 18 s (9×9×9 k-mesh) and 29 s (6×6×6 k-mesh, spin-polarised, light settings) on 16 vCPUs (AMD EPYC).", "The learned potential PET-OMat, finite-difference Hessian to precondition DFT's relaxation (2 atoms): 7 s on 4 vCPUs (Intel Xeon).", "ABINIT, r²SCAN relaxation (2 atoms, 6×6×6 k-mesh, 2 steps): 27 s on 16 vCPUs (AMD EPYC).", "ABINIT, r²SCAN single point with band energies (2 atoms, 7×7×7 k-mesh, bands at 153 k-points): 46 s on 16 vCPUs (AMD EPYC).", "Together these used 32 vCPU-minutes."]}}